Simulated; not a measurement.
{"material": "Pd on InP(001)", "family": "semiconductors under one contact", "design": {"semiconductor": "InP", "face": "(001)", "contact": "Pd"}, "name": "Pd on InP(001)", "semiconductor": "InP", "semiconductor_face": "(001)", "contact": "Pd", "contact_structure": "fcc", "contact_space_group": "Fm-3m", "spin": "none, so any magnetic order is left out", "terminating_element": null, "segregated_element": null, "method": "Periodic cells of alternating semiconductor and contact, each with two interfaces and its own orientation of the contact, which takes the strain. The learned potential PET-MAD chose each cell's endings and arrangement. Our DFT code then relaxed all but the semiconductor's middle in r²SCAN (PAW, 480 eV). A barrier joins r²SCAN's Fermi level to the bulk's HSE06 band edges through the electrostatic potential in that middle, with spin–orbit coupling in the valence edge. It and the interface energy are means of the cell's two interfaces. The interface energy is against the bulk semiconductor and the strained contact, whose strain energy is the learned potential's, at the chemical potentials given, which are in the middle of any range that is left free, and against the pure element for any added atoms. That with no reservoir has each cell at the potentials that favour it least, of those that the two crystals allow. A relaxation has settled once its forces are under 0.12 eV/Å and the next step promises under 0.03 eV, or once they are under 0.35 eV/Å and two steps have gained under 0.03 eV.", "check_against_measurements": {"summary": "The calculated electron barriers were compared with 84 published values, for cleanly laid metals and a few silicides on 16 semiconductors, and their difference between two semiconductors under one contact was 0.42 eV off (root mean square), or 0.38 eV without two partly finished cases. Diamond, SiC, GaN and ZnO were then set aside, as their barriers had been 0.6 to 1.2 eV off in separate checks of changing the contact, and on the other eleven it was 0.30 eV off, against 0.58 eV for predicting none, with barriers that were 0.16 eV too low on average, and nearly 0.4 eV on ZnS, ZnTe and CdTe. The difference between two contacts on one III–V crystal was worse than predicting none, and so was that between two nitrides or other such compounds on Si or Ge. On Ge, counting a later comparison, six of the seven contacts that were calculated under 0.35 eV measure 0.49 to 0.60. The ordered alloys, InAs, GaSb, AlSb, AlP, BP, BAs, BeTe, CdSe, the polar faces of CdS, compound contacts on any of these but Si and Ge, hole barriers, interface energies and the effect of changing the face are unchecked.", "properties": {"electron barrier": {"bar": "missed, with an error in a change of 0.42 eV, against a bar of 0.40 and 1.50 for predicting no change, once two partly finished cases are counted", "least_change_taken_as_resolved": "0.45 eV"}}, "failed": {"a barrier's change between two contacts on one III–V crystal": "an error in a change of 0.22 eV, against a bar of 0.40 and 0.17 for predicting no change", "a barrier's change between two nitrides or other such compounds on Si or Ge": "an error in a change of 0.36 eV, against a bar of 0.40 and 0.26 for predicting no change"}}, "notes": ["every interface is clean and at 0 K; the search lets the outer 3 to 4 Å of each crystal mix, which for a reactive metal can take up most or all of the contact, as that may be only 11 Å thick", "the search is short and can miss the lowest arrangement, and the barriers have no image lowering or band bending", "the k-mesh is shifted to leave out the zone's centre, so states at a band's very edge aren't sampled; a negative barrier means that the Fermi level lies in the band, and its size is rough", "VASP supplied the band edges' small steps from the k-mesh to the true extrema, and the spin–orbit shift"], "caution": "Some of these results are doubtful; see the notes after them.", "electron_barrier_eV": 0.34, "hole_barrier_eV": 1.0, "hse06_band_gap_eV": 1.34, "interface_energy_J_per_m2": -1.77, "interface_energy_with_no_reservoir_J_per_m2": -1.56, "values_are": "means over the cells", "cells_without_a_result": 0, "barrier_standard_error_eV": 0.11, "barrier_standard_error_is": "from the difference between a cell's two interfaces", "chemical_potentials_against_the_elements_eV": {"In": -0.38, "P": -0.38, "Pd": 0.0}, "cells": [{"contact_face": "(100)", "contact_strains_percent": [0.7, 0.7], "area_angstrom2": 69.7, "formula": "In33P38Pd60", "electron_barrier_eV": 0.46, "hole_barrier_eV": 0.87, "interface_energy_J_per_m2": -1.68, "depth_of_the_deepest_atom_whose_bonding_differs_from_the_bulks_angstrom": 4.5, "k_mesh": [4, 4, 1], "largest_force_eV_per_angstrom": 0.087, "relaxation_settled": true, "thickest_mixed_layer_angstrom": 5.7, "contact_atoms": 60, "contact_atoms_over_3.6_angstrom_from_the_semiconductors": 10, "structure_from_the_learned_potential": {"lattice_angstrom": [[8.349, 0.0, 0.0], [0.0, 8.349, 0.0], [4.159, -4.396, 37.577]], "species": ["P", "P", "Pd", "P", "P", "Pd", "Pd", "Pd", "Pd", "Pd", "Pd", "Pd", "Pd", "Pd", "Pd", "In", "Pd", "P", "In", "In", "Pd", "Pd", "In", "Pd", "In", "P", "P", "P", "P", "In", "In", "In", "In", "P", "P", "P", "P", "In", "In", "In", "In", "P", "P", "P", "P", "In", "In", "In", "In", "P", "P", "P", "P", "In", "In", "In", "In", "P", "P", "P", "P", "In", "In", "In", "In", "P", "P", "P", "P", "In", "In", "In", "In", "P", "P", "P", "P", "In", "In", "Pd", "In", "In", "Pd", "Pd", "Pd", "Pd", "Pd", "Pd", "Pd", "Pd", "P", "P", "P", "P", "Pd", "Pd", "Pd", "Pd", "Pd", "Pd", "Pd", "Pd", "Pd", "P", "Pd", "Pd", "Pd", "Pd", "Pd", "Pd", "Pd", "Pd", "Pd", "Pd", "Pd", "Pd", "Pd", "Pd", "Pd", "Pd", "Pd", "Pd", "Pd", "Pd", "Pd", "Pd", "Pd", "Pd", "Pd", "Pd", "Pd"], "cartesian_positions_angstrom": [[2.659, 7.254, -15.319], [5.837, 4.138, -15.198], [0.101, 4.556, -14.367], [1.824, 2.965, -14.433], [6.095, 7.901, -14.76], [5.546, 1.743, -14.311], [-0.052, 7.449, -14.11], [8.258, 1.787, -14.618], [3.82, 3.909, -13.991], [2.427, 0.736, -13.752], [5.828, 5.87, -13.648], [2.568, 6.317, -13.232], [6.639, 3.499, -12.366], [1.701, 3.629, -12.195], [6.014, 8.189, -12.23], [-0.008, 5.873, -11.917], [4.092, 1.941, -11.915], [3.663, 7.969, -11.947], [0.059, 9.663, -12.032], [4.273, 4.682, -11.456], [2.602, 6.518, -10.388], [6.182, 6.172, -10.33], [6.021, 1.979, -10.091], [8.31, 3.727, -10.073], [2.355, 2.186, -9.912], [2.037, 4.606, -8.953], [6.251, 4.331, -8.88], [6.265, 8.082, -8.933], [2.111, 8.261, -8.866], [4.114, 4.146, -7.38], [4.205, 8.263, -7.407], [-0.005, 4.248, -7.298], [-0.011, 8.341, -7.455], [4.174, 6.22, -5.881], [4.177, 2.039, -5.932], [-0.003, 6.328, -5.865], [0.006, 2.09, -5.934], [6.262, 2.087, -4.428], [6.262, 6.262, -4.428], [2.087, 2.087, -4.428], [2.087, 6.262, -4.428], [6.262, 4.174, -2.952], [6.262, 0.0, -2.952], [2.087, 4.174, -2.952], [2.087, 0.0, -2.952], [0.0, 8.349, -1.476], [0.0, 4.174, -1.476], [4.174, 8.349, -1.476], [4.174, 4.174, -1.476], [0.0, 2.087, 0.0], [0.0, 6.262, 0.0], [4.174, 2.087, 0.0], [4.174, 6.262, 0.0], [2.087, 6.262, 1.476], [2.087, 2.087, 1.476], [6.262, 6.262, 1.476], [6.262, 2.087, 1.476], [2.087, 0.0, 2.952], [2.087, 4.174, 2.952], [6.262, 0.0, 2.952], [6.262, 4.174, 2.952], [4.174, 4.174, 4.428], [4.174, 8.349, 4.428], [0.0, 4.174, 4.428], [0.0, 0.0, 4.428], [4.134, 6.256, 5.923], [4.137, 2.091, 5.924], [0.031, 6.258, 5.893], [0.033, 2.091, 5.888], [6.278, 2.146, 7.305], [6.27, 6.18, 7.31], [2.06, 2.044, 7.452], [2.064, 6.255, 7.458], [2.035, 4.14, 8.897], [6.328, 8.351, 8.661], [2.037, -0.027, 9.006], [6.348, 4.172, 8.906], [4.351, 0.057, 10.228], [4.141, 4.005, 10.357], [6.34, 5.909, 10.608], [8.121, -0.111, 10.486], [0.15, 3.988, 10.686], [3.954, 6.222, 11.97], [2.112, 0.03, 11.749], [4.238, 2.042, 12.127], [6.47, 3.79, 12.471], [6.087, 8.16, 12.348], [0.05, 6.282, 12.51], [0.024, 1.77, 12.55], [2.17, 4.101, 12.598], [5.996, 5.967, 13.116], [2.19, 6.604, 13.348], [2.264, 1.844, 13.32], [6.104, 1.736, 13.606], [4.426, 4.447, 14.327], [4.321, 7.259, 14.549], [4.131, 1.69, 14.836], [1.542, 0.035, 14.726], [7.029, 5.701, 15.078], [7.068, 0.152, 14.991], [7.091, 2.953, 15.157], [1.431, 5.525, 15.112], [1.433, 2.808, 15.146], [4.263, 5.653, 16.275], [8.44, 7.065, 17.055], [8.432, 4.244, 17.143], [8.414, 1.448, 17.102], [5.723, 7.148, 17.077], [5.708, 4.179, 17.117], [5.629, 1.485, 17.126], [2.784, 7.129, 17.024], [2.836, 4.142, 17.072], [2.812, 1.438, 17.152], [7.085, 5.627, 19.064], [7.042, 2.838, 19.166], [7.069, 0.108, 19.078], [4.282, 5.662, 18.992], [4.222, 2.844, 19.078], [4.25, 0.128, 19.044], [1.469, 5.624, 19.023], [1.418, 2.826, 19.112], [1.438, 0.104, 19.09], [5.61, 4.327, 21.068], [5.501, 1.47, 21.113], [5.722, 7.084, 20.953], [2.875, 4.29, 20.94], [2.734, 1.534, 21.234], [2.932, 7.054, 20.909], [8.465, 4.137, 21.279], [8.313, 1.34, 21.353], [8.464, 6.929, 21.016]]}, "structure_relaxed_in_r2scan": {"lattice_angstrom": [[8.349, 0.0, 0.0], [0.0, 8.349, 0.0], [4.187, -4.364, 37.621]], "species": ["P", "P", "Pd", "P", "P", "Pd", "Pd", "Pd", "Pd", "Pd", "Pd", "Pd", "Pd", "Pd", "Pd", "In", "Pd", "P", "In", "In", "Pd", "Pd", "In", "Pd", "In", "P", "P", "P", "P", "In", "In", "In", "In", "P", "P", "P", "P", "In", "In", "In", "In", "P", "P", "P", "P", "In", "In", "In", "In", "P", "P", "P", "P", "In", "In", "In", "In", "P", "P", "P", "P", "In", "In", "In", "In", "P", "P", "P", "P", "In", "In", "In", "In", "P", "P", "P", "P", "In", "In", "Pd", "In", "In", "Pd", "Pd", "Pd", "Pd", "Pd", "Pd", "Pd", "Pd", "P", "P", "P", "P", "Pd", "Pd", "Pd", "Pd", "Pd", "Pd", "Pd", "Pd", "Pd", "P", "Pd", "Pd", "Pd", "Pd", "Pd", "Pd", "Pd", "Pd", "Pd", "Pd", "Pd", "Pd", "Pd", "Pd", "Pd", "Pd", "Pd", "Pd", "Pd", "Pd", "Pd", "Pd", "Pd", "Pd", "Pd", "Pd", "Pd"], "cartesian_positions_angstrom": [[2.616, 7.22, -15.317], [5.771, 4.15, -15.275], [0.102, 4.536, -14.363], [1.826, 2.965, -14.406], [6.11, 7.903, -14.758], [5.573, 1.757, -14.352], [-0.034, 7.441, -14.126], [8.279, 1.767, -14.604], [3.838, 3.907, -13.973], [2.44, 0.733, -13.773], [5.885, 5.85, -13.69], [2.606, 6.341, -13.197], [6.652, 3.49, -12.346], [1.705, 3.636, -12.183], [6.007, 8.183, -12.261], [-0.001, 5.877, -11.923], [4.119, 1.957, -11.931], [3.656, 8.002, -11.906], [0.068, 9.656, -12.009], [4.289, 4.694, -11.433], [2.591, 6.525, -10.389], [6.186, 6.2, -10.338], [6.005, 1.994, -10.053], [8.322, 3.763, -10.06], [2.383, 2.159, -9.923], [2.043, 4.595, -8.995], [6.214, 4.337, -8.908], [6.285, 8.11, -8.925], [2.099, 8.264, -8.851], [4.11, 4.144, -7.387], [4.207, 8.256, -7.42], [-0.015, 4.25, -7.326], [-0.013, 8.359, -7.441], [4.17, 6.219, -5.888], [4.176, 2.035, -5.938], [-0.004, 6.323, -5.877], [0.0, 2.103, -5.933], [6.262, 2.087, -4.428], [6.262, 6.262, -4.428], [2.087, 2.087, -4.428], [2.087, 6.262, -4.428], [6.262, 4.174, -2.952], [6.262, 0.0, -2.952], [2.087, 4.174, -2.952], [2.087, 0.0, -2.952], [0.0, 8.349, -1.476], [0.0, 4.174, -1.476], [4.174, 8.349, -1.476], [4.174, 4.174, -1.476], [0.0, 2.087, 0.0], [0.0, 6.262, 0.0], [4.174, 2.087, 0.0], [4.174, 6.262, 0.0], [2.087, 6.262, 1.476], [2.087, 2.087, 1.476], [6.262, 6.262, 1.476], [6.262, 2.087, 1.476], [2.087, 0.0, 2.952], [2.087, 4.174, 2.952], [6.262, 0.0, 2.952], [6.262, 4.174, 2.952], [4.174, 4.174, 4.428], [4.174, 8.349, 4.428], [0.0, 4.174, 4.428], [0.0, 0.0, 4.428], [4.135, 6.254, 5.915], [4.154, 2.09, 5.921], [0.023, 6.256, 5.881], [0.027, 2.09, 5.876], [6.291, 2.122, 7.32], [6.269, 6.169, 7.305], [2.062, 2.054, 7.416], [2.056, 6.236, 7.43], [2.03, 4.135, 8.882], [6.326, 8.323, 8.706], [2.029, -0.026, 8.912], [6.357, 4.157, 8.894], [4.288, 0.069, 10.207], [4.153, 3.975, 10.306], [6.388, 5.923, 10.608], [8.203, -0.078, 10.468], [0.164, 4.022, 10.684], [3.976, 6.159, 11.971], [2.162, 0.022, 11.895], [4.234, 2.058, 12.134], [6.47, 3.814, 12.464], [6.091, 8.193, 12.303], [0.068, 6.405, 12.536], [0.023, 1.779, 12.565], [2.08, 4.107, 12.662], [6.039, 6.003, 13.096], [2.222, 6.557, 13.405], [2.283, 1.85, 13.386], [6.112, 1.758, 13.604], [4.424, 4.409, 14.349], [4.31, 7.231, 14.541], [4.147, 1.651, 14.844], [1.551, 0.03, 14.763], [7.003, 5.706, 15.069], [7.061, 0.169, 14.976], [7.098, 2.961, 15.166], [1.355, 5.529, 15.141], [1.429, 2.819, 15.176], [4.269, 5.652, 16.283], [8.421, 7.064, 17.075], [8.418, 4.242, 17.178], [8.404, 1.448, 17.114], [5.712, 7.159, 17.091], [5.708, 4.191, 17.151], [5.622, 1.501, 17.14], [2.782, 7.122, 17.048], [2.83, 4.17, 17.103], [2.824, 1.45, 17.169], [7.085, 5.638, 19.102], [7.048, 2.835, 19.191], [7.052, 0.095, 19.103], [4.288, 5.676, 19.014], [4.216, 2.843, 19.109], [4.251, 0.138, 19.072], [1.457, 5.614, 19.07], [1.42, 2.828, 19.128], [1.423, 0.099, 19.098], [5.625, 4.33, 21.086], [5.496, 1.481, 21.141], [5.716, 7.087, 21.023], [2.894, 4.298, 20.989], [2.734, 1.536, 21.248], [2.932, 7.054, 20.946], [8.483, 4.126, 21.342], [8.295, 1.332, 21.364], [8.453, 6.924, 21.06]]}}, {"contact_face": "(110)", "contact_strains_percent": [6.8, 0.7], "area_angstrom2": 69.7, "formula": "In32P39Pd59", "electron_barrier_eV": 0.28, "hole_barrier_eV": 1.06, "interface_energy_J_per_m2": -1.89, "rough_electron_barriers_at_the_semiconductors_upper_and_lower_faces_from_the_field_in_its_middle_eV": [-0.04, 0.59], "depth_of_the_deepest_atom_whose_bonding_differs_from_the_bulks_angstrom": 4.4, "k_mesh": [4, 4, 1], "largest_force_eV_per_angstrom": 0.099, "relaxation_settled": true, "thickest_mixed_layer_angstrom": 6.4, "contact_atoms": 59, "contact_atoms_over_3.6_angstrom_from_the_semiconductors": 8, "structure_from_the_learned_potential": {"lattice_angstrom": [[8.349, 0.0, 0.0], [0.0, 8.349, 0.0], [-1.506, 1.667, 36.744]], "species": ["P", "Pd", "Pd", "Pd", "Pd", "P", "Pd", "P", "P", "P", "Pd", "Pd", "Pd", "Pd", "Pd", "Pd", "Pd", "Pd", "In", "P", "Pd", "Pd", "In", "Pd", "In", "Pd", "In", "Pd", "P", "P", "P", "P", "In", "In", "In", "In", "P", "P", "P", "P", "In", "In", "In", "In", "P", "P", "P", "P", "In", "In", "In", "In", "P", "P", "P", "P", "In", "In", "In", "In", "P", "P", "P", "P", "In", "In", "In", "In", "P", "P", "P", "P", "In", "In", "In", "In", "P", "P", "P", "P", "Pd", "Pd", "Pd", "In", "In", "In", "In", "Pd", "Pd", "Pd", "Pd", "Pd", "Pd", "Pd", "Pd", "P", "P", "Pd", "P", "P", "Pd", "Pd", "Pd", "Pd", "Pd", "P", "Pd", "Pd", "Pd", "Pd", "Pd", "Pd", "Pd", "Pd", "Pd", "Pd", "Pd", "Pd", "Pd", "Pd", "Pd", "Pd", "Pd", "Pd", "Pd", "Pd", "Pd", "Pd", "Pd", "Pd"], "cartesian_positions_angstrom": [[0.445, 1.243, -16.287], [4.335, 0.498, -15.455], [0.288, 5.713, -15.043], [4.548, 3.35, -14.933], [4.059, 6.094, -14.907], [6.33, 8.438, -14.47], [0.374, 3.008, -14.692], [2.605, 7.966, -14.224], [2.442, 4.239, -14.388], [6.718, 4.228, -14.203], [0.306, 0.161, -13.965], [2.648, 1.919, -13.526], [6.588, 6.432, -13.427], [6.468, 1.993, -13.194], [2.008, 6.094, -12.981], [4.529, 8.009, -12.783], [5.182, 4.318, -12.305], [8.141, 4.515, -12.218], [0.526, 2.041, -11.703], [3.887, 6.044, -11.498], [2.153, 0.059, -11.348], [7.222, 8.237, -11.303], [4.231, 1.92, -11.29], [2.488, 3.929, -11.308], [6.552, 5.806, -10.399], [6.606, 2.543, -10.296], [1.182, 6.113, -10.135], [4.607, 7.747, -9.955], [6.475, 0.551, -9.184], [2.055, -0.01, -9.012], [2.018, 3.901, -8.951], [6.226, 4.074, -8.627], [4.008, 4.229, -7.414], [4.103, 8.375, -7.389], [0.039, 4.123, -7.336], [0.007, 8.393, -7.434], [4.174, 6.292, -5.906], [4.166, 2.104, -5.925], [0.003, 6.281, -5.932], [0.013, 2.057, -5.856], [6.262, 2.087, -4.428], [6.262, 6.262, -4.428], [2.087, 2.087, -4.428], [2.087, 6.262, -4.428], [6.262, 4.174, -2.952], [6.262, 0.0, -2.952], [2.087, 4.174, -2.952], [2.087, 0.0, -2.952], [0.0, 8.349, -1.476], [0.0, 4.174, -1.476], [4.174, 8.349, -1.476], [4.174, 4.174, -1.476], [0.0, 2.087, 0.0], [0.0, 6.262, 0.0], [4.174, 2.087, 0.0], [4.174, 6.262, 0.0], [2.087, 6.262, 1.476], [2.087, 2.087, 1.476], [6.262, 6.262, 1.476], [6.262, 2.087, 1.476], [2.087, 0.0, 2.952], [2.087, 4.174, 2.952], [6.262, 0.0, 2.952], [6.262, 4.174, 2.952], [4.174, 4.174, 4.428], [4.174, 8.349, 4.428], [0.0, 4.174, 4.428], [0.0, 0.0, 4.428], [4.167, 6.261, 5.918], [4.145, 2.086, 5.921], [-0.016, 6.261, 5.904], [0.012, 2.086, 5.904], [6.261, 2.084, 7.336], [6.252, 6.26, 7.374], [2.057, 2.082, 7.407], [2.062, 6.257, 7.353], [6.329, 0.011, 8.827], [6.333, 4.159, 8.826], [2.235, 4.209, 8.992], [2.236, 8.308, 8.993], [1.748, 6.254, 10.179], [2.062, 2.082, 10.214], [6.38, 6.255, 10.438], [8.289, 4.092, 10.509], [8.295, 0.078, 10.499], [4.394, 0.254, 10.503], [4.395, 3.918, 10.499], [3.996, 6.255, 11.934], [2.153, 8.344, 12.105], [2.153, 4.165, 12.107], [0.096, 2.086, 12.384], [8.285, 6.25, 12.57], [6.4, 4.065, 12.486], [6.415, 0.104, 12.469], [4.186, 2.089, 12.508], [6.012, 6.264, 12.948], [6.483, 2.083, 13.706], [2.207, 6.243, 14.047], [2.782, 0.312, 14.254], [2.79, 3.794, 14.244], [0.466, 0.161, 14.459], [0.47, 3.991, 14.479], [4.927, 6.23, 14.871], [4.958, 3.473, 14.89], [4.958, 0.634, 14.834], [0.1, 6.249, 15.213], [6.914, 4.858, 16.277], [2.897, 4.806, 16.307], [6.915, 7.668, 16.237], [2.88, 7.645, 16.313], [7.302, 2.079, 15.802], [2.427, 2.057, 15.742], [4.928, 6.285, 17.635], [0.798, 6.237, 17.408], [4.822, 0.712, 17.543], [0.737, 0.643, 17.514], [4.904, 3.5, 17.631], [0.7, 3.488, 17.478], [2.845, 7.79, 19.013], [6.991, 7.61, 18.911], [2.771, 2.173, 18.623], [6.921, 1.966, 18.503], [2.943, 4.972, 18.965], [7.034, 4.85, 19.02], [0.415, 0.945, 20.337], [5.05, 0.674, 20.313], [0.974, 3.754, 20.246], [5.059, 3.509, 20.479], [0.798, 6.445, 20.149], [4.936, 6.317, 20.333]]}, "structure_relaxed_in_r2scan": {"lattice_angstrom": [[8.349, 0.0, 0.0], [0.0, 8.349, 0.0], [-1.536, 1.657, 36.774]], "species": ["P", "Pd", "Pd", "Pd", "Pd", "P", "Pd", "P", "P", "P", "Pd", "Pd", "Pd", "Pd", "Pd", "Pd", "Pd", "Pd", "In", "P", "Pd", "Pd", "In", "Pd", "In", "Pd", "In", "Pd", "P", "P", "P", "P", "In", "In", "In", "In", "P", "P", "P", "P", "In", "In", "In", "In", "P", "P", "P", "P", "In", "In", "In", "In", "P", "P", "P", "P", "In", "In", "In", "In", "P", "P", "P", "P", "In", "In", "In", "In", "P", "P", "P", "P", "In", "In", "In", "In", "P", "P", "P", "P", "Pd", "Pd", "Pd", "In", "In", "In", "In", "Pd", "Pd", "Pd", "Pd", "Pd", "Pd", "Pd", "Pd", "P", "P", "Pd", "P", "P", "Pd", "Pd", "Pd", "Pd", "Pd", "P", "Pd", "Pd", "Pd", "Pd", "Pd", "Pd", "Pd", "Pd", "Pd", "Pd", "Pd", "Pd", "Pd", "Pd", "Pd", "Pd", "Pd", "Pd", "Pd", "Pd", "Pd", "Pd", "Pd", "Pd"], "cartesian_positions_angstrom": [[0.424, 1.258, -16.323], [4.337, 0.515, -15.46], [0.343, 5.712, -15.077], [4.55, 3.347, -14.944], [4.072, 6.093, -14.965], [6.331, 8.43, -14.474], [0.366, 3.02, -14.724], [2.603, 7.978, -14.239], [2.434, 4.281, -14.514], [6.7, 4.219, -14.2], [0.324, 0.16, -13.946], [2.643, 1.965, -13.535], [6.635, 6.435, -13.435], [6.491, 1.983, -13.206], [2.065, 6.078, -13.0], [4.508, 7.972, -12.807], [5.196, 4.336, -12.313], [8.142, 4.536, -12.226], [0.566, 2.074, -11.686], [3.89, 6.046, -11.458], [2.13, 0.034, -11.396], [7.31, 8.237, -11.298], [4.227, 1.914, -11.305], [2.51, 3.952, -11.278], [6.527, 5.822, -10.396], [6.622, 2.493, -10.298], [1.158, 6.119, -10.132], [4.594, 7.764, -9.952], [6.504, 0.492, -9.192], [2.033, -0.018, -9.027], [1.988, 3.92, -8.934], [6.213, 4.061, -8.646], [4.002, 4.219, -7.424], [4.087, 8.351, -7.394], [0.013, 4.134, -7.331], [0.015, 8.412, -7.424], [4.172, 6.274, -5.901], [4.166, 2.096, -5.929], [-0.0, 6.295, -5.925], [0.006, 2.068, -5.853], [6.262, 2.087, -4.428], [6.262, 6.262, -4.428], [2.087, 2.087, -4.428], [2.087, 6.262, -4.428], [6.262, 4.174, -2.952], [6.262, 0.0, -2.952], [2.087, 4.174, -2.952], [2.087, 0.0, -2.952], [0.0, 8.349, -1.476], [0.0, 4.174, -1.476], [4.174, 8.349, -1.476], [4.174, 4.174, -1.476], [0.0, 2.087, 0.0], [0.0, 6.262, 0.0], [4.174, 2.087, 0.0], [4.174, 6.262, 0.0], [2.087, 6.262, 1.476], [2.087, 2.087, 1.476], [6.262, 6.262, 1.476], [6.262, 2.087, 1.476], [2.087, 0.0, 2.952], [2.087, 4.174, 2.952], [6.262, 0.0, 2.952], [6.262, 4.174, 2.952], [4.174, 4.174, 4.428], [4.174, 8.349, 4.428], [0.0, 4.174, 4.428], [0.0, 0.0, 4.428], [4.132, 6.26, 5.923], [4.138, 2.087, 5.929], [-0.026, 6.261, 5.906], [0.029, 2.087, 5.894], [6.275, 2.083, 7.315], [6.228, 6.257, 7.373], [2.056, 2.083, 7.424], [2.032, 6.254, 7.389], [6.34, 0.021, 8.812], [6.349, 4.143, 8.809], [2.282, 4.223, 9.048], [2.282, 8.292, 9.03], [1.639, 6.258, 10.168], [1.921, 2.082, 10.134], [6.464, 6.27, 10.49], [8.266, 4.061, 10.535], [8.275, 0.115, 10.516], [4.423, 0.315, 10.487], [4.436, 3.863, 10.489], [3.966, 6.263, 11.771], [2.163, 8.371, 12.086], [2.173, 4.138, 12.081], [0.09, 2.084, 12.451], [8.238, 6.243, 12.724], [6.39, 4.064, 12.502], [6.403, 0.093, 12.48], [4.183, 2.087, 12.543], [5.908, 6.257, 12.901], [6.469, 2.073, 13.704], [2.292, 6.239, 14.018], [2.827, 0.29, 14.224], [2.841, 3.826, 14.22], [0.551, 0.133, 14.541], [0.558, 4.005, 14.556], [4.949, 6.226, 14.878], [4.981, 3.466, 14.921], [4.973, 0.637, 14.86], [0.053, 6.242, 15.181], [6.927, 4.854, 16.305], [2.916, 4.798, 16.304], [6.919, 7.651, 16.253], [2.903, 7.668, 16.3], [7.353, 2.069, 15.771], [2.451, 2.06, 15.701], [4.919, 6.281, 17.65], [0.804, 6.231, 17.355], [4.855, 0.72, 17.584], [0.758, 0.641, 17.524], [4.895, 3.492, 17.666], [0.731, 3.479, 17.485], [2.88, 7.763, 18.992], [6.975, 7.626, 18.921], [2.768, 2.145, 18.648], [6.969, 2.0, 18.468], [2.924, 4.961, 18.965], [7.012, 4.86, 19.035], [0.415, 0.969, 20.338], [5.056, 0.7, 20.322], [0.93, 3.778, 20.263], [5.023, 3.499, 20.481], [0.794, 6.474, 20.075], [4.917, 6.327, 20.374]]}}, {"contact_face": "(100)", "contact_strains_percent": [-4.5, -4.5], "area_angstrom2": 69.7, "formula": "In33P36Pd70", "electron_barrier_eV": 0.27, "hole_barrier_eV": 1.06, "interface_energy_J_per_m2": -1.75, "rough_electron_barriers_at_the_semiconductors_upper_and_lower_faces_from_the_field_in_its_middle_eV": [0.35, 0.19], "depth_of_the_deepest_atom_whose_bonding_differs_from_the_bulks_angstrom": 4.5, "k_mesh": [4, 4, 1], "largest_force_eV_per_angstrom": 0.047, "relaxation_settled": true, "thickest_mixed_layer_angstrom": 5.8, "contact_atoms": 70, "contact_atoms_over_3.6_angstrom_from_the_semiconductors": 17, "structure_from_the_learned_potential": {"lattice_angstrom": [[8.349, 0.0, 0.0], [0.0, 8.349, 0.0], [0.918, 2.597, 38.588]], "species": ["P", "Pd", "Pd", "Pd", "Pd", "Pd", "Pd", "Pd", "Pd", "Pd", "P", "P", "P", "Pd", "Pd", "Pd", "Pd", "Pd", "Pd", "Pd", "Pd", "In", "In", "In", "In", "Pd", "Pd", "Pd", "Pd", "P", "P", "P", "P", "In", "In", "In", "In", "P", "P", "P", "P", "In", "In", "In", "In", "P", "P", "P", "P", "In", "In", "In", "In", "P", "P", "P", "P", "In", "In", "In", "In", "P", "P", "P", "P", "In", "In", "In", "In", "P", "P", "P", "P", "In", "In", "In", "In", "P", "P", "P", "P", "Pd", "In", "In", "In", "In", "Pd", "Pd", "Pd", "Pd", "Pd", "Pd", "Pd", "Pd", "Pd", "In", "P", "P", "P", "Pd", "Pd", "Pd", "Pd", "Pd", "Pd", "Pd", "Pd", "Pd", "P", "Pd", "Pd", "Pd", "Pd", "Pd", "Pd", "Pd", "Pd", "Pd", "Pd", "Pd", "Pd", "Pd", "Pd", "Pd", "Pd", "Pd", "Pd", "Pd", "Pd", "Pd", "Pd", "Pd", "Pd", "Pd", "Pd", "Pd", "Pd", "Pd", "Pd"], "cartesian_positions_angstrom": [[6.786, 7.491, -15.744], [2.469, 3.19, -14.949], [-0.194, 2.628, -15.03], [5.311, 3.754, -15.004], [2.995, 0.57, -14.952], [7.541, 5.35, -14.941], [1.986, 6.003, -14.71], [4.725, 6.664, -14.816], [5.817, 1.079, -14.759], [0.209, 8.236, -14.527], [3.723, 4.719, -13.839], [8.33, 4.04, -13.236], [4.273, 0.027, -13.168], [4.143, 2.253, -12.603], [6.214, 4.263, -12.403], [8.385, 1.884, -12.394], [2.066, 8.262, -12.392], [0.079, 6.254, -12.382], [2.063, 4.199, -12.289], [6.431, 8.204, -12.362], [4.149, 6.238, -12.135], [6.252, 2.088, -10.679], [2.115, 2.037, -10.597], [6.375, 6.248, -10.461], [2.02, 6.291, -10.42], [4.229, 0.158, -10.398], [8.332, 4.028, -10.344], [4.166, 4.045, -10.263], [0.03, 8.316, -10.254], [6.253, 0.046, -8.918], [2.052, 4.166, -8.914], [6.269, 4.16, -8.911], [2.15, 0.039, -8.867], [4.161, 4.151, -7.381], [4.218, 8.34, -7.338], [-0.012, 4.166, -7.355], [0.011, 8.367, -7.374], [4.177, 6.235, -5.918], [4.177, 2.086, -5.902], [-0.001, 6.273, -5.924], [-0.001, 2.084, -5.902], [6.262, 2.087, -4.428], [6.262, 6.262, -4.428], [2.087, 2.087, -4.428], [2.087, 6.262, -4.428], [6.262, 4.174, -2.952], [6.262, 0.0, -2.952], [2.087, 4.174, -2.952], [2.087, 0.0, -2.952], [0.0, 8.349, -1.476], [0.0, 4.174, -1.476], [4.174, 8.349, -1.476], [4.174, 4.174, -1.476], [0.0, 2.087, 0.0], [0.0, 6.262, 0.0], [4.174, 2.087, 0.0], [4.174, 6.262, 0.0], [2.087, 6.262, 1.476], [2.087, 2.087, 1.476], [6.262, 6.262, 1.476], [6.262, 2.087, 1.476], [2.087, 0.0, 2.952], [2.087, 4.174, 2.952], [6.262, 0.0, 2.952], [6.262, 4.174, 2.952], [4.174, 4.174, 4.428], [4.174, 8.349, 4.428], [0.0, 4.174, 4.428], [0.0, 0.0, 4.428], [4.182, 6.263, 5.883], [4.172, 2.085, 5.937], [0.037, 6.258, 5.902], [-0.044, 2.087, 5.921], [6.246, 2.13, 7.441], [6.274, 6.307, 7.328], [2.046, 2.068, 7.37], [2.13, 6.229, 7.373], [1.931, 8.31, 8.806], [2.247, 4.149, 8.84], [6.376, 4.318, 8.986], [6.038, 8.278, 9.0], [6.429, 2.112, 10.213], [0.227, 4.422, 10.351], [8.224, 8.268, 10.384], [3.831, 0.127, 10.476], [4.256, 3.927, 10.478], [5.852, 6.328, 10.69], [2.474, 5.281, 12.092], [4.309, 1.941, 12.367], [8.28, 6.228, 12.394], [1.497, 0.264, 12.456], [7.711, 3.419, 12.593], [6.937, 0.561, 12.723], [4.072, 7.537, 12.938], [5.1, 4.685, 12.946], [1.91, 2.815, 13.036], [6.17, 6.718, 12.997], [1.881, 6.74, 13.824], [6.003, 2.528, 13.837], [1.017, 4.678, 14.878], [8.217, 1.803, 14.924], [3.899, 3.246, 15.015], [2.612, 0.451, 15.028], [0.153, 7.438, 15.08], [5.326, 0.861, 15.14], [5.981, 6.652, 15.206], [3.446, 5.941, 15.208], [6.702, 4.122, 15.242], [1.824, 2.545, 15.984], [0.964, 0.83, 17.313], [6.838, 0.011, 17.257], [4.32, 7.544, 17.277], [1.807, 6.722, 17.255], [0.11, 3.383, 17.309], [5.98, 2.501, 17.302], [3.513, 1.683, 17.345], [7.661, 5.864, 17.253], [5.133, 5.017, 17.296], [2.644, 4.248, 17.317], [7.648, 1.688, 19.354], [5.147, 0.833, 19.389], [2.663, 0.002, 19.412], [0.152, 7.537, 19.357], [6.804, 4.201, 19.366], [4.306, 3.367, 19.412], [1.812, 2.536, 19.407], [5.971, 6.694, 19.374], [3.482, 5.87, 19.432], [0.98, 5.054, 19.374], [5.949, 2.504, 21.433], [3.484, 1.66, 21.484], [1.029, 0.9, 21.461], [6.842, -0.004, 21.437], [5.119, 4.97, 21.533], [2.595, 4.188, 21.519], [0.123, 3.418, 21.472], [4.349, 7.52, 21.591], [1.809, 6.739, 21.516], [7.633, 5.872, 21.374]]}, "structure_relaxed_in_r2scan": {"lattice_angstrom": [[8.349, 0.0, 0.0], [0.0, 8.349, 0.0], [0.927, 2.593, 38.662]], "species": ["P", "Pd", "Pd", "Pd", "Pd", "Pd", "Pd", "Pd", "Pd", "Pd", "P", "P", "P", "Pd", "Pd", "Pd", "Pd", "Pd", "Pd", "Pd", "Pd", "In", "In", "In", "In", "Pd", "Pd", "Pd", "Pd", "P", "P", "P", "P", "In", "In", "In", "In", "P", "P", "P", "P", "In", "In", "In", "In", "P", "P", "P", "P", "In", "In", "In", "In", "P", "P", "P", "P", "In", "In", "In", "In", "P", "P", "P", "P", "In", "In", "In", "In", "P", "P", "P", "P", "In", "In", "In", "In", "P", "P", "P", "P", "Pd", "In", "In", "In", "In", "Pd", "Pd", "Pd", "Pd", "Pd", "Pd", "Pd", "Pd", "Pd", "In", "P", "P", "P", "Pd", "Pd", "Pd", "Pd", "Pd", "Pd", "Pd", "Pd", "Pd", "P", "Pd", "Pd", "Pd", "Pd", "Pd", "Pd", "Pd", "Pd", "Pd", "Pd", "Pd", "Pd", "Pd", "Pd", "Pd", "Pd", "Pd", "Pd", "Pd", "Pd", "Pd", "Pd", "Pd", "Pd", "Pd", "Pd", "Pd", "Pd", "Pd", "Pd"], "cartesian_positions_angstrom": [[6.803, 7.493, -15.779], [2.469, 3.21, -14.995], [-0.202, 2.627, -15.036], [5.307, 3.75, -15.002], [2.976, 0.58, -14.954], [7.519, 5.334, -14.977], [1.97, 6.023, -14.719], [4.72, 6.684, -14.854], [5.804, 1.081, -14.81], [0.187, 8.25, -14.521], [3.711, 4.733, -13.883], [8.332, 4.048, -13.273], [4.272, 0.042, -13.197], [4.149, 2.267, -12.636], [6.234, 4.236, -12.386], [8.387, 1.9, -12.395], [2.069, 8.247, -12.405], [0.062, 6.255, -12.408], [2.065, 4.205, -12.316], [6.417, 8.209, -12.385], [4.16, 6.218, -12.168], [6.257, 2.087, -10.653], [2.122, 2.043, -10.595], [6.372, 6.247, -10.455], [2.024, 6.281, -10.424], [4.24, 0.181, -10.502], [8.343, 4.027, -10.359], [4.172, 4.04, -10.258], [0.019, 8.309, -10.256], [6.212, 0.034, -8.921], [2.033, 4.163, -8.9], [6.289, 4.164, -8.897], [2.188, 0.035, -8.887], [4.165, 4.149, -7.399], [4.215, 8.331, -7.312], [-0.01, 4.169, -7.327], [0.012, 8.372, -7.422], [4.176, 6.218, -5.899], [4.175, 2.095, -5.894], [-0.001, 6.296, -5.919], [-0.001, 2.068, -5.899], [6.262, 2.087, -4.428], [6.262, 6.262, -4.428], [2.087, 2.087, -4.428], [2.087, 6.262, -4.428], [6.262, 4.174, -2.952], [6.262, 0.0, -2.952], [2.087, 4.174, -2.952], [2.087, 0.0, -2.952], [0.0, 8.349, -1.476], [0.0, 4.174, -1.476], [4.174, 8.349, -1.476], [4.174, 4.174, -1.476], [0.0, 2.087, 0.0], [0.0, 6.262, 0.0], [4.174, 2.087, 0.0], [4.174, 6.262, 0.0], [2.087, 6.262, 1.476], [2.087, 2.087, 1.476], [6.262, 6.262, 1.476], [6.262, 2.087, 1.476], [2.087, 0.0, 2.952], [2.087, 4.174, 2.952], [6.262, 0.0, 2.952], [6.262, 4.174, 2.952], [4.174, 4.174, 4.428], [4.174, 8.349, 4.428], [0.0, 4.174, 4.428], [0.0, 0.0, 4.428], [4.18, 6.261, 5.866], [4.174, 2.086, 5.929], [0.056, 6.256, 5.88], [-0.051, 2.088, 5.919], [6.238, 2.121, 7.46], [6.289, 6.286, 7.285], [2.046, 2.065, 7.366], [2.139, 6.228, 7.379], [1.938, 8.313, 8.811], [2.241, 4.145, 8.842], [6.362, 4.32, 8.961], [6.062, 8.237, 8.952], [6.427, 2.106, 10.221], [0.209, 4.433, 10.346], [8.228, 8.279, 10.373], [3.875, 0.164, 10.45], [4.249, 3.946, 10.49], [5.82, 6.342, 10.712], [2.464, 5.245, 12.188], [4.32, 1.952, 12.388], [8.279, 6.226, 12.424], [1.474, 0.244, 12.484], [7.714, 3.444, 12.619], [6.947, 0.588, 12.708], [4.05, 7.547, 12.931], [5.121, 4.712, 12.952], [1.891, 2.778, 13.005], [6.161, 6.767, 12.982], [1.892, 6.754, 13.852], [6.009, 2.54, 13.84], [1.005, 4.667, 14.862], [8.215, 1.792, 14.93], [3.899, 3.234, 15.009], [2.628, 0.429, 15.05], [0.158, 7.439, 15.087], [5.351, 0.859, 15.139], [5.988, 6.65, 15.183], [3.443, 5.925, 15.214], [6.691, 4.118, 15.256], [1.827, 2.552, 15.972], [0.968, 0.834, 17.321], [6.85, 0.005, 17.252], [4.334, 7.539, 17.281], [1.81, 6.72, 17.249], [0.112, 3.386, 17.306], [5.981, 2.492, 17.312], [3.513, 1.67, 17.355], [7.663, 5.868, 17.261], [5.137, 5.017, 17.301], [2.653, 4.238, 17.32], [7.651, 1.677, 19.383], [5.141, 0.827, 19.416], [2.656, -0.003, 19.43], [0.156, 7.533, 19.383], [6.819, 4.197, 19.392], [4.317, 3.367, 19.433], [1.816, 2.535, 19.433], [5.971, 6.692, 19.389], [3.486, 5.866, 19.456], [0.993, 5.047, 19.39], [5.956, 2.496, 21.469], [3.494, 1.668, 21.541], [1.055, 0.896, 21.517], [6.851, -0.015, 21.475], [5.129, 4.972, 21.567], [2.61, 4.187, 21.564], [0.136, 3.422, 21.511], [4.343, 7.529, 21.623], [1.798, 6.723, 21.555], [7.626, 5.87, 21.422]]}}], "notes_on_the_results": {"notes": ["in cells 1, 2 and 3 the two interfaces together are rich in the semiconductor's anions, as the search could choose among a face's endings and add atoms; a real contact with fewer to draw on could have another barrier", "at electron barriers under 0.09 eV the Fermi level is inside r²SCAN's own conduction band, whose electrons may hold the barrier up", "in all of its cells the two crystals have mixed, so the interface isn't abrupt: the barrier there is that of the mixed layer found, and not of the contact's own crystal and face, and the interface energy includes the heat of that reaction, as far as this thin cell and short search let it go", "the search could add or remove atoms at the chemical potentials given, as if from a reservoir, and the interface energy includes what that gained; had the two crystals been their only source, with pure elements left over, the same cells would give −1.56 J/m², or less if those elements reacted in turn"]}, "run_times": ["structure search with the learned potential PET-MAD, 3 runs (130 to 139 atoms): 697 to 738 s each on 16 vCPUs (AMD EPYC).", "r²SCAN relaxation in our DFT code, 3 runs (130 to 139 atoms): 118 to 242 s each on 16 vCPUs (AMD EPYC).", "r²SCAN single point in our DFT code (131 atoms): 1,423 s on 16 vCPUs (Intel Xeon).", "r²SCAN single point in our DFT code, 2 runs (130 to 139 atoms): 267 to 347 s each on 16 vCPUs (AMD EPYC, Intel Xeon)."]}